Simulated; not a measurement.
{"formula": "GeTe2", "space_group": "C2/c", "property": "band gap", "method": {"name": "HSE06, without phonons or spin–orbit coupling, but for the values that name the coupling", "program": "dft", "known_error": "In our tests HSE06 closed several narrow gaps, of up to 0.3 eV, and an optical one of 0.75 eV. A zero can also be false where the real crystal has a lower symmetry."}, "notes": ["The calculation keeps the crystal's symmetry, so it could miss a gap that needs orbitals or charges to order, or atoms to pair."], "structure": {"cell": {"a": 11.08, "b": 6.756, "c": 6.626, "beta": 122.22}, "sites": [["Ge", "4e", 0, -0.0011, 0.25], ["Te", "8f", 0.1389, 0.2271, 0.6222]], "relaxed_in": "r²SCAN+rVV10", "starting_structure": "a calculated one from the Alexandria database"}, "values": {"band_gap_eV": 0.0, "band_gap_with_spin_orbit_eV": 0.0}, "measured": ["Measured on GeTe2 (phase not stated): optical gap 0.81 eV (film, annealed at 120 °C, partly crystallised, Tauc plot).", "Measured on GeTe2 (phase not stated): optical gap 0.84 eV (film, annealed at 80 °C, partly crystallised, Tauc plot).", "Measured on GeTe2 (amorphous): optical gap 0.85 eV (film, as-deposited, 100 nm thick, Tauc plot)."], "ground_state": {"method": "r²SCAN+rVV10", "program": "dft", "energy_above_hull_meV_per_atom": 60, "band_gap_eV": 0.0, "band_gap_with_spin_orbit_eV": 0.0, "magnetic_order": "none"}, "notes_on_the_results": {"notes": ["The bands touch, cross or nearly do, so any gap is under 0.05 eV.", "The band edges aren't followed once the gap has closed, so how far the bands overlap or have crossed is unknown.", "When HSE06 is made self-consistent with spin–orbit coupling, any gap is still under 0.05 eV.", "The remaining notes are on the crystal's structure and ground state.", "Another structure of this formula, one built by analogy with a form of GeSe₂, in space group I-42d, whose strongest bonds, judged by their lengths, form a three-dimensional network, lies 35 meV per atom below the crystal."]}, "run_times": {"this_property": ["HSE06 single point with band energies (6 atoms, 75 k-points, bands at 7 k-points): 20 s on 16 vCPUs (AMD EPYC).", "HSE06+SOC single point with band energies (6 atoms, 75 k-points, bands at 1 k-point): 10 min on 16 vCPUs (AMD EPYC).", "Together these used 2.8 vCPU-hours."]}}